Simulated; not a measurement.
{"series": "The ions of ZrCp2Clₙ, in the gas", "what_changes": "the number of Cl ligands, n", "about": "These values are gathered from the members' own records, and the series may have further members that aren't given here. A pair of members is compared in the methods that have both. The methods disagree on it if two put it in opposite orders, each by more than any stated margin, and it's otherwise too close to tell if one is within that margin. Signs are counted likewise. A percentage is null where the mean size is within the margin. Agreement between methods doesn't show that they're right.", "quantities": [{"quantity": "the vertical ionisation energy, in eV", "methods_and_checks": ["Single points in PySCF, in a triple-zeta basis with diffuse functions (quadruple zeta for CCSD(T)), on ωB97X-D3(BJ) structures, with a shared spin–orbit shift and, unless the value is vertical, zero-point energy. A member may never have been made. The check that follows covers only the members that are marked as within it. On 24 measured vertical ionisation energies of transition metals' compounds (d⁰ and d¹⁰ halides and oxides, metallocenes and two carbonyls), ωB97M-V is off by a mean of 0.22 eV (2.3%), which passes the limit of 5% that was set beforehand, as do its trends."], "members": [{"member": "ZrCp2", "ωB97M-V": 5.26, "PBE0-D3(BJ)": 5.34, "r²SCAN-D4": 5.42, "B2GP-PLYP-D3(BJ)": 5.27}, {"member": "ZrCp2Cl", "ωB97M-V": 6.11, "PBE0-D3(BJ)": 6.1, "r²SCAN-D4": 6.14, "B2GP-PLYP-D3(BJ)": 6.04}, {"member": "ZrCp2Cl2", "ωB97M-V": 8.77, "PBE0-D3(BJ)": 8.43, "r²SCAN-D4": 8.24, "B2GP-PLYP-D3(BJ)": 8.58}], "agreement": {"margin": 0.05, "all methods": {"on_each_member's_sign": {"agree": 3, "disagree": 0}, "on_each_pair's_order": {"agree": 3, "disagree": 0}}, "PBE0-D3(BJ) against ωB97M-V": {"on_each_member's_sign": {"agree": 3, "disagree": 0}, "on_each_pair's_order": {"agree": 3, "disagree": 0}, "mean_difference": -0.09, "mean_absolute_difference_as_percent_of_the_mean_size": 2.1, "mean_absolute_difference_in_changes_between_members_as_percent_of_their_mean_size": 12.0}, "r²SCAN-D4 against ωB97M-V": {"on_each_member's_sign": {"agree": 3, "disagree": 0}, "on_each_pair's_order": {"agree": 3, "disagree": 0}, "mean_difference": -0.113, "mean_absolute_difference_as_percent_of_the_mean_size": 3.6, "mean_absolute_difference_in_changes_between_members_as_percent_of_their_mean_size": 19.7}, "B2GP-PLYP-D3(BJ) against ωB97M-V": {"on_each_member's_sign": {"agree": 3, "disagree": 0}, "on_each_pair's_order": {"agree": 3, "disagree": 0}, "mean_difference": -0.0833, "mean_absolute_difference_as_percent_of_the_mean_size": 1.3, "mean_absolute_difference_in_changes_between_members_as_percent_of_their_mean_size": 5.7}}}, {"quantity": "the adiabatic ionisation energy, in eV", "methods_and_checks": ["Single points in PySCF, in a triple-zeta basis with diffuse functions (quadruple zeta for CCSD(T)), on ωB97X-D3(BJ) structures, with a shared spin–orbit shift and, unless the value is vertical, zero-point energy. A member may never have been made. Each ion has the lowest form that any start reached. Other isomers weren't searched for, and may lie lower. The check that follows covers only the members that are marked as within it. On 23 measured adiabatic ionisation energies of transition metals' compounds (small oxides, carbonyls, Cp compounds and three monofluorides), ωB97M-V is off by a mean of 0.22 eV (2.9%), which passes the limit of 5% that was set beforehand, as do its trends."], "members": [{"member": "ZrCp2", "ωB97M-V": 5.2, "PBE0-D3(BJ)": 5.25, "r²SCAN-D4": 5.32, "B2GP-PLYP-D3(BJ)": 5.19}, {"member": "ZrCp2Cl", "ωB97M-V": 6.11, "PBE0-D3(BJ)": 6.09, "r²SCAN-D4": 6.14, "B2GP-PLYP-D3(BJ)": 6.04}, {"member": "ZrCp2Cl2", "ωB97M-V": 8.46, "PBE0-D3(BJ)": 8.19, "r²SCAN-D4": 8.03, "B2GP-PLYP-D3(BJ)": 8.35}], "agreement": {"margin": 0.05, "all methods": {"on_each_member's_sign": {"agree": 3, "disagree": 0}, "on_each_pair's_order": {"agree": 3, "disagree": 0}}, "PBE0-D3(BJ) against ωB97M-V": {"on_each_member's_sign": {"agree": 3, "disagree": 0}, "on_each_pair's_order": {"agree": 3, "disagree": 0}, "mean_difference": -0.08, "mean_absolute_difference_as_percent_of_the_mean_size": 1.7, "mean_absolute_difference_in_changes_between_members_as_percent_of_their_mean_size": 9.8}, "r²SCAN-D4 against ωB97M-V": {"on_each_member's_sign": {"agree": 3, "disagree": 0}, "on_each_pair's_order": {"agree": 3, "disagree": 0}, "mean_difference": -0.0933, "mean_absolute_difference_as_percent_of_the_mean_size": 2.9, "mean_absolute_difference_in_changes_between_members_as_percent_of_their_mean_size": 16.9}, "B2GP-PLYP-D3(BJ) against ωB97M-V": {"on_each_member's_sign": {"agree": 3, "disagree": 0}, "on_each_pair's_order": {"agree": 3, "disagree": 0}, "mean_difference": -0.0633, "mean_absolute_difference_as_percent_of_the_mean_size": 1.0, "mean_absolute_difference_in_changes_between_members_as_percent_of_their_mean_size": 3.1}}}, {"quantity": "the adiabatic electron affinity, in eV", "methods_and_checks": ["Single points in PySCF, in a triple-zeta basis with diffuse functions (quadruple zeta for CCSD(T)), on ωB97X-D3(BJ) structures, with a shared spin–orbit shift and, unless the value is vertical, zero-point energy. A member may never have been made. Each ion has the lowest form that any start reached. Other isomers weren't searched for, and may lie lower. The check that follows covers only the members that are marked as within it. On 36 measured adiabatic electron affinities of transition metals' compounds (mostly oxides and carbonyls, with only two halides), ωB97M-V is off by a mean of 0.20 eV (9.8%), which passes the limit of 12% that was set beforehand, as do its trends."], "members": [{"member": "ZrCp2", "ωB97M-V": 0.27, "PBE0-D3(BJ)": 0.43, "r²SCAN-D4": 0.52, "B2GP-PLYP-D3(BJ)": 0.37}, {"member": "ZrCp2Cl", "note": "The methods disagree on the spin of ZrCp2Cl⁻: the triplet is lower in PBE0-D3(BJ) and r²SCAN-D4, by up to 0.03 eV. The relaxed ZrCp2Cl⁻ is taken as the singlet in every method.", "ωB97M-V": 0.48, "PBE0-D3(BJ)": 0.45, "r²SCAN-D4": 0.48, "B2GP-PLYP-D3(BJ)": 0.55}, {"member": "ZrCp2Cl2", "ωB97M-V": 0.97, "PBE0-D3(BJ)": 0.92, "r²SCAN-D4": 0.95, "B2GP-PLYP-D3(BJ)": 0.81}], "agreement": {"margin": 0.05, "all methods": {"on_each_member's_sign": {"agree": 3, "disagree": 0}, "on_each_pair's_order": {"agree": 2, "disagree": 0, "too_close_to_tell": 1}}, "PBE0-D3(BJ) against ωB97M-V": {"on_each_member's_sign": {"agree": 3, "disagree": 0}, "on_each_pair's_order": {"agree": 2, "disagree": 0, "too_close_to_tell": 1}, "mean_difference": 0.0267, "mean_absolute_difference_as_percent_of_the_mean_size": 14.0, "mean_absolute_difference_in_changes_between_members_as_percent_of_their_mean_size": 30.0}, "r²SCAN-D4 against ωB97M-V": {"on_each_member's_sign": {"agree": 3, "disagree": 0}, "on_each_pair's_order": {"agree": 2, "disagree": 0, "too_close_to_tell": 1}, "mean_difference": 0.0767, "mean_absolute_difference_as_percent_of_the_mean_size": 15.7, "mean_absolute_difference_in_changes_between_members_as_percent_of_their_mean_size": 38.6}, "B2GP-PLYP-D3(BJ) against ωB97M-V": {"on_each_member's_sign": {"agree": 3, "disagree": 0}, "on_each_pair's_order": {"agree": 3, "disagree": 0}, "mean_difference": 0.00333, "mean_absolute_difference_as_percent_of_the_mean_size": 19.2, "mean_absolute_difference_in_changes_between_members_as_percent_of_their_mean_size": 37.1}}}, {"quantity": "the peak of the total cross section for ionisation by electrons, in Å²", "methods_and_checks": ["The binary-encounter-Bethe (BEB) model, on PySCF's Hartree–Fock orbitals with its threshold moved to DFT's ionisation energy, or on G₀W₀'s levels from ωB97X-D3(BJ). Both have core potentials beyond Ne. On 1 measured peak cross section of a transition metal's compound, BEB on Hartree–Fock's levels is off by 0.30 Å² (2.0%), but that is too few to judge."], "members": [{"member": "ZrCp2", "BEB on Hartree–Fock's levels": 27.9, "BEB on G₀W₀'s levels": 32.0}, {"member": "ZrCp2Cl", "BEB on Hartree–Fock's levels": 29.1, "BEB on G₀W₀'s levels": 33.1}, {"member": "ZrCp2Cl2", "BEB on Hartree–Fock's levels": 30.7, "BEB on G₀W₀'s levels": 35.5}], "agreement": {"BEB on G₀W₀'s levels against BEB on Hartree–Fock's levels": {"on_each_member's_sign": {"agree": 3, "disagree": 0}, "on_each_pair's_order": {"agree": 3, "disagree": 0}, "mean_difference": 4.3, "mean_absolute_difference_as_percent_of_the_mean_size": 14.7, "mean_absolute_difference_in_changes_between_members_as_percent_of_their_mean_size": 28.6}}}, {"quantity": "the mean static electronic polarisability, in Å³", "methods_and_checks": ["ωB97M-V without its VV10 term, in PySCF, with all electrons in x2c-TZVPPall and diffuse functions. The polarisability is the electronic part alone, from the dipole in small static fields. The check that follows covers only the members that are marked as within it. On 16 measured polarisabilities (of hydrides, halides, three metallocenes and OsO4), ωB97M-V is off by a mean of 0.31 Å³ (3.6%), which passes the limit of 6% that was set beforehand, as do its trends."], "members": [{"member": "ZrCp2", "ωB97M-V": 23.1}, {"member": "ZrCp2Cl", "ωB97M-V": 22.9}, {"member": "ZrCp2Cl2", "ωB97M-V": 24.8}]}]}